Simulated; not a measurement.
{"formula": "NH4Au(SCN)2", "space_group": "C2/c", "property": "spin–orbit splittings at the band edges", "method": {"name": "r²SCAN with spin–orbit coupling", "program": "dft", "known_error": "In our tests on 11 semiconductors with no atom heavier than tellurium, r²SCAN's split-off energies were typically 5% under the measured ones (in Carrier and Wei, arXiv:cond-mat/0403409), while its gaps are usually too narrow, and its spin splittings have had only one test against measurement (Sakano et al., arXiv:1205.3005)."}, "notes": ["The bands, and so the gap, were made self-consistent with spin–orbit coupling, with no atom moved.", "The crystal has an inversion, which with time reversal keeps every level twofold, so no band's spins are split.", "Coordinates of k are in the reciprocal axes of the conventional cell.", "The remaining notes are on the crystal's structure and ground state.", "In a crystal of molecules, the gap in r²SCAN+rVV10 was typically 35 to 45% narrower than by G₀W₀ in our tests.", "With spin–orbit coupling a gap in r²SCAN+rVV10 is usually too narrow, so it needn't be nearer the real one than the gap without."], "values": {"r²SCAN_gap_without_the_coupling_eV": 2.77, "r²SCAN_gap_with_the_coupling_eV": 2.66, "valence_top_at": "zone-boundary point k = (1, 0, 0)", "conduction_bottom_at": "near k = (0.04, 0.46, 0)", "valence_spin_splitting_meV": 0, "valence_spin_splitting_coefficient_α_eV_Å": 0, "conduction_spin_splitting_meV": 0, "conduction_spin_splitting_coefficient_α_eV_Å": 0}, "structure": {"cell": {"a": 12.832, "b": 6.212, "c": 17.639, "beta": 110.49}, "sites": [["Au", "4e", 0, 0.1783, 0.25], ["Au", "4e", 0, 0.6768, 0.25], ["C", "8f", 0.0128, 0.0479, 0.9123], ["C", "8f", 0.2317, 0.4511, 0.8636], ["N", "8f", 0.0135, 0.2246, 0.9355], ["N", "8f", 0.1712, 0.496, 0.5538], ["N", "8f", 0.235, 0.0395, 0.5741], ["H", "8f", 0.1204, 0.3733, 0.5594], ["H", "8f", 0.1213, 0.3799, 0.022], ["H", "8f", 0.2206, 0.4535, 0.1102], ["H", "8f", 0.2187, 0.4444, 0.5209], ["S", "8f", 0.0121, 0.2049, 0.3835], ["S", "8f", 0.1899, 0.3128, 0.7775]], "relaxed_in": "r²SCAN+rVV10", "starting_structure": "a measured one from the Crystallography Open Database"}, "ground_state": {"method": "r²SCAN+rVV10", "program": "dft", "energy_above_hull_meV_per_atom": 158, "magnetic_order": "none"}, "notes_on_the_results": {"notes": ["Without the coupling, neither edge is a threefold level that lies clear of the other bands, so no split-off energy is given."]}, "run_times": {"this_property": ["r²SCAN single point (48 atoms, 15 k-points): 27 s on 4 vCPUs (Intel Xeon).", "r²SCAN single point (48 atoms, 72 k-points): 25 s on 16 vCPUs (Intel Xeon).", "r²SCAN single point with band energies, 4 runs (48 atoms, 15 k-points): from 18 s (bands at 15 k-points) to 42 s (bands at 47 k-points) on 16 vCPUs (Intel Xeon), summing to 2.3 min.", "r²SCAN+SOC single point with band energies (48 atoms, 15 k-points, with a search for the band edges over many further k-points): 1.7 min on 16 vCPUs (Intel Xeon).", "Together these used 72 vCPU-minutes."]}}